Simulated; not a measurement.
{"material": "P-42₁c Pd₄Se(110) on Fm-3m PoO₂(110)", "family": "metals on semiconductors and insulators", "design": {"substrate": "PoO2", "film": "Pd4Se", "fit": 1}, "method": "One abrupt interface between two stoichiometric slabs in vacuum, at 0 K, with the film strained to the substrate. Indices are on the axes of each space group's standard setting. Each crystal was relaxed beforehand in r²SCAN+rVV10 in VASP. The learned potential PET-MAD ranked its faces and endings, and with D3 chose the arrangement, and but for magnetic metals and some other magnets set the film's thinning and inner displacements and each slab's far face, which DFT holds as they are. r²SCAN+rVV10 in our DFT code (PAW, 480 eV, dipole correction) relaxed up to 6 Å on each side of the interface, and the same atoms of each slab alone, for up to three pairs of endings. The values are those of the pair with the highest work of separation less the cost of its two cuts, which is the potential's less what the bare slabs gain in DFT. Band edges are those of the unstrained bulk crystals in HSE06, plus any spin–orbit shift, lined up by the atoms' potentials in each slab's middle, and followed to the interface along any field there. The spin–orbit shifts of PoO₂ are HSE06's own, on that build. They're how far the whole zone's edges move, against the mean potential, when the coupling is turned on.", "check_against_measurements": {"summary": "The barriers were compared with published measurements on 249 pairs, whatever face was measured and with a pair's two barriers related by its measured gap, and were 0.45 eV off for electrons and 0.53 for holes (root mean square), with the largest misses on wide gaps. Their differences between two substrates under one metal beat predicting none, though for electrons only narrowly without the gaps of over 5 eV, but those between two metals on one substrate didn't: they were 0.44 eV off against 0.38, though 70% of those measured at 0.2 eV or more had the right sign. The works were compared with those of 62 pairs, mostly from liquid drops on ceramics or glass and then raised by 28% (the median by which the solid metals' calculated surface energies exceed their liquids' measured surface tensions), and were 0.76 J/m² too high on average, most of all on nitrides, SiC and diamond, and their differences were worse than predicting none (1.04 against 0.54 J/m²). The dipole is unchecked. Where two metals' barriers were calculated to differ by 0.65 eV or more, the measured difference was typically a third of that, so a ranking of metals is the calculation's, and may not hold in real contacts. The 25 electron barriers that were calculated at 0.6 eV or less, with 1.5 eV or more for holes, were 0.5 eV too low on average. About a fifth of the library was added after this comparison: most of its magnets, ordered alloys and semimetals, every crystal of over 24 atoms, and those with Pr, Nd or a noble gas. Eleven electron barriers with those metals, seven of them Cr's, were then 0.77 eV off, or 0.43 without Cr on BN, which was 2.2 eV too low. Three more were stopped unfinished.", "properties": {"electron barrier": {"bar": "missed, with an error in a change of substrate of 0.63 eV, against a bar of 0.40 and 1.31 for predicting no change", "least_change_taken_as_resolved": "0.65 eV"}, "hole barrier": {"bar": "missed, with an error in a change of substrate of 0.80 eV, against a bar of 0.40 and 1.71 for predicting no change", "least_change_taken_as_resolved": "0.8 eV"}}, "failed": {"a barrier's change between two metals on one substrate": "an error of 0.44 eV, against a bar of 0.40 and 0.38 for predicting no change", "work of separation": "an error in a change of 1.04 J/m², against a bar of 0.45 and 0.54 for predicting no change"}}, "known_limit": "Against measurements of liquid metals on crystals with a gap, this method's works of separation did worse than predicting no change. They are those of ideal, clean faces, and can be many times the measured ones, above all on diamond, SiC and nitrides. Our DFT code often warns that a k-mesh, which is shifted off Γ, lacks the crystal's symmetry. For 107 bulk crystals with that warning, the HSE06 gaps were within 0.1 eV of VASP's. Its effect on the slabs is untested.", "warnings": ["Nothing tests how far the two crystals would react in time, or whether this interface could be grown. Other faces, endings or oxygen contents can give very different values."], "caution": "Some of these results are doubtful; see the notes after them.", "substrate": {"formula": "PoO2", "space_group": "Fm-3m", "lattice_lengths_A": [5.439, 5.439, 5.439], "face": "(110)", "cells_in_the_ending": 1, "outer_planes_before_relaxing": "PoO₂, PoO₂ at 1.9 Å", "on_the_relaxed_bare_face": "each element's outermost atom lies at a depth of 0.0 Å for O and 0.3 Å for Po", "hse06_gap_eV": 1.88, "r2scan_rvv10_gap_without_spin_orbit_coupling_eV": 1.92, "spin_orbit_coupling_included": true, "bare_ionisation_energy_eV": 5.65, "bare_electron_affinity_eV": 3.77}, "film": {"formula": "Pd4Se", "space_group": "P-42_1c", "lattice_lengths_A": [5.255, 5.255, 5.677], "face": "(110)", "cells_in_the_ending": 1, "outer_planes_before_relaxing": "Pd₂, Pd₂ at 0.8 Å, Pd₂ at 1.7 Å, Se₂ at 2.2 Å", "on_the_relaxed_bare_face": "each element's outermost atom lies at a depth of 0.0 Å for Pd and 2.0 Å for Se", "note": "The lattice lengths are the unstrained crystal's, and the bare levels the strained film's.", "bare_work_function_eV": 4.79}, "fit": "1 cell of Pd₄Se(110) on 2 of PoO₂(110), with [001] along [001], in 41.8 Å² and 100 atoms; the film is strained by +3.5% and −4.2% in the plane and +0.9% along its normal", "values": {"electron_barrier_eV": 0.02, "hole_barrier_eV": 1.86, "work_of_separation_J_per_m2": 1.25, "shortest_distance_across_A": 2.2, "interface_dipole_eV": 1.0}, "standard_errors": {}, "definitions": {"electron_barrier_eV": "The substrate's conduction edge less the Fermi level.", "hole_barrier_eV": "The Fermi level less the substrate's valence edge.", "work_of_separation_J_per_m2": "The energy to part the interface into two relaxed slabs, with the film still strained.", "shortest_distance_across_A": "The shortest distance between an atom of the substrate and one of the film.", "interface_dipole_eV": "How far joining raises the film's levels against the substrate's, from where a common vacuum level puts them."}, "search": ["the learned potential PET-MAD, with D3's dispersion, relaxed 30 placings of 3 pairs of endings, and has a work of separation of 1.50 J/m² for this one", "PoO₂ ends, before relaxing and in one cell of its face, in PoO₂, PoO₂ at 1.9 Å", "Pd₄Se ends, before relaxing and in one cell of its face, in Pd₂, Pd₂ at 0.8 Å, Pd₂ at 1.7 Å, Se₂ at 2.2 Å"], "other_endings": ["in the same DFT with Pd₄Se ending in Pd₂, Pd₂ at 1.0 Å, Se₂ at 1.5 Å, Pd₂ at 2.0 Å, which ranks 0.12 J/m² behind: electron barrier −0.09 eV, hole barrier 1.96 eV, dipole +1.12 eV and work of separation 1.06 J/m², with a bare work function of 4.81 eV for Pd₄Se and Pd–O nearest across (its joined cell's furthest atom, of O, moved 0.98 Å; less sure, for a negative barrier and a rearranged bare slab)", "in the same DFT with Pd₄Se ending in Pd₂, Se₂ at 0.5 Å, Pd₂ at 1.0 Å, Pd₂ at 2.0 Å, which ranks 0.59 J/m² behind: electron barrier 0.30 eV, hole barrier 1.57 eV, dipole +0.90 eV and work of separation 0.65 J/m², with a bare work function of 4.97 eV for Pd₄Se and Pd–O nearest across (its joined cell's furthest atom, of O, moved 0.99 Å)"], "bonding": "shortest distance across 2.20 Å (Pd–O, the film's atom first); contacts within 1.17 times their covalent radii and 0.7 Å of both atoms' shortest: Pd–O 9.6 per nm² at 2.20–2.28 Å, Pd–Po 4.8 per nm² at 2.86–2.87 Å", "structure": {"cell_A": [[0.0, 5.439, 0.0], [-7.692, 0.0, 0.0], [0.0, 0.0, 46.08]], "symbols": "Po O O Po O O Po O O Po O O Po O O Po O O Po O O Po O O Po O O Po O O Po O O Po O O Po O O Po O O Po O O Po O O Po O O Po O O Po O O Po O O Pd Pd Se Se Pd Pd Pd Pd Pd Pd Pd Pd Se Se Pd Pd Pd Pd Pd Pd Pd Pd Se Se Pd Pd Pd Pd Pd Pd Pd Pd Se Se Pd Pd Pd Pd Pd Pd", "substrate_atoms": 60, "positions_from_the_learned_potential_A": [[-2.07, 2.74, 6.72], [-3.75, 4.15, 6.53], [-3.82, 1.48, 6.63], [-3.79, 0.02, 8.21], [-1.93, 1.29, 8.31], [-1.92, 3.96, 8.4], [-1.69, 2.72, 10.58], [-3.9, 4.07, 10.56], [-3.91, 1.35, 10.53], [-3.85, 5.44, 12.39], [-1.92, 1.36, 12.39], [-1.92, 4.08, 12.39], [-1.92, 2.72, 14.31], [-3.85, 4.08, 14.31], [-3.85, 1.36, 14.31], [-3.85, 0.0, 16.24], [-1.92, 1.36, 16.24], [-1.92, 4.08, 16.24], [-1.92, 2.72, 18.16], [-3.85, 4.08, 18.16], [-3.85, 1.36, 18.16], [-3.85, 0.16, 20.01], [-2.15, 1.48, 20.13], [-1.72, 4.08, 20.13], [-2.13, 2.58, 22.18], [-4.14, 3.89, 22.36], [-3.63, 1.04, 22.12], [-3.78, 0.02, 24.0], [-2.45, 1.7, 24.23], [-1.85, 4.3, 23.9], [-5.92, 2.74, 6.72], [-7.6, 4.15, 6.53], [-7.67, 1.48, 6.63], [-7.64, 0.02, 8.21], [-5.78, 1.29, 8.31], [-5.76, 3.96, 8.4], [-5.54, 2.72, 10.58], [-0.06, 4.07, 10.56], [-0.07, 1.35, 10.53], [-7.69, 5.44, 12.39], [-5.77, 1.36, 12.39], [-5.77, 4.08, 12.39], [-5.77, 2.72, 14.31], [-7.69, 4.08, 14.31], [-7.69, 1.36, 14.31], [-7.69, 0.0, 16.24], [-5.77, 1.36, 16.24], [-5.77, 4.08, 16.24], [-5.77, 2.72, 18.16], [-7.69, 4.08, 18.16], [-7.69, 1.36, 18.16], [-7.68, 5.28, 20.01], [-5.59, 1.32, 20.12], [-6.04, 3.91, 20.17], [-5.98, 2.87, 22.25], [-7.44, 4.46, 22.21], [-0.31, 1.52, 22.44], [-7.63, 0.02, 24.06], [-5.72, 1.15, 23.92], [-6.27, 3.81, 24.31], [-0.83, 1.75, 39.55], [-0.04, 4.48, 39.55], [-2.41, 5.3, 39.43], [-6.16, 2.59, 39.44], [-3.92, 1.72, 38.73], [-4.65, 4.44, 38.73], [-1.94, 3.51, 37.77], [-6.62, 0.79, 37.77], [-6.72, 3.46, 37.07], [-1.84, 0.74, 37.07], [-4.64, 1.76, 36.04], [-3.92, 4.48, 36.05], [-6.22, 5.3, 35.53], [-2.34, 2.58, 35.53], [-0.04, 1.76, 35.01], [-0.83, 4.47, 35.01], [-5.64, 3.42, 34.06], [-2.93, 0.69, 34.06], [-2.92, 3.41, 33.28], [-5.64, 0.7, 33.28], [-0.81, 1.73, 32.34], [-0.05, 4.45, 32.34], [-2.36, 5.31, 31.8], [-6.2, 2.59, 31.79], [-3.89, 1.73, 31.24], [-4.66, 4.45, 31.24], [-1.8, 3.41, 30.27], [-6.78, 0.7, 30.32], [-6.77, 3.44, 29.56], [-1.8, 0.69, 29.53], [-4.68, 1.79, 28.64], [-3.95, 4.44, 28.63], [-6.17, 5.38, 28.07], [-2.41, 2.58, 27.96], [-0.07, 1.8, 27.52], [-0.65, 4.48, 27.49], [-5.53, 3.83, 26.33], [-2.81, 0.46, 26.7], [-2.3, 3.31, 25.72], [-5.44, 1.22, 26.1]], "relaxed_positions_A": [[-2.07, 2.74, 6.72], [-3.75, 4.15, 6.53], [-3.82, 1.48, 6.63], [-3.79, 0.02, 8.21], [-1.93, 1.29, 8.31], [-1.92, 3.96, 8.4], [-1.69, 2.72, 10.58], [-3.9, 4.07, 10.56], [-3.91, 1.35, 10.53], [-3.85, 5.44, 12.39], [-1.92, 1.36, 12.39], [-1.92, 4.08, 12.39], [-1.92, 2.72, 14.31], [-3.85, 4.08, 14.31], [-3.85, 1.36, 14.31], [-3.85, 0.0, 16.24], [-1.92, 1.36, 16.24], [-1.92, 4.08, 16.24], [-1.92, 2.72, 18.16], [-3.85, 4.08, 18.16], [-3.85, 1.36, 18.16], [-3.83, 0.15, 20.04], [-2.15, 1.48, 20.07], [-1.71, 4.08, 20.12], [-2.17, 2.59, 22.23], [-4.12, 3.79, 22.4], [-3.56, 0.96, 22.09], [-3.76, 0.03, 24.09], [-2.49, 1.73, 24.22], [-1.82, 4.33, 23.84], [-5.92, 2.74, 6.72], [-7.6, 4.15, 6.53], [-7.67, 1.48, 6.63], [-7.64, 0.02, 8.21], [-5.78, 1.29, 8.31], [-5.76, 3.96, 8.4], [-5.54, 2.72, 10.58], [-0.06, 4.07, 10.56], [-0.07, 1.35, 10.53], [-7.69, 5.44, 12.39], [-5.77, 1.36, 12.39], [-5.77, 4.08, 12.39], [-5.77, 2.72, 14.31], [-7.69, 4.08, 14.31], [-7.69, 1.36, 14.31], [-7.69, 0.0, 16.24], [-5.77, 1.36, 16.24], [-5.77, 4.08, 16.24], [-5.77, 2.72, 18.16], [-7.69, 4.08, 18.16], [-7.69, 1.36, 18.16], [-7.67, 5.28, 20.04], [-5.57, 1.33, 20.11], [-6.03, 3.94, 20.09], [-5.98, 2.82, 22.32], [-7.4, 4.49, 22.16], [-0.32, 1.54, 22.48], [-7.62, -0.01, 24.04], [-5.69, 1.11, 23.82], [-6.3, 3.75, 24.28], [-0.8, 1.86, 39.56], [-0.02, 4.58, 39.56], [-2.38, 5.41, 39.44], [-6.13, 2.69, 39.45], [-3.89, 1.82, 38.74], [-4.62, 4.54, 38.74], [-1.91, 3.61, 37.78], [-6.59, 0.9, 37.78], [-6.69, 3.57, 37.08], [-1.81, 0.84, 37.08], [-4.62, 1.86, 36.05], [-3.9, 4.58, 36.06], [-6.2, 5.41, 35.54], [-2.32, 2.68, 35.54], [-0.02, 1.86, 35.02], [-0.8, 4.58, 35.02], [-5.61, 3.52, 34.07], [-2.9, 0.8, 34.07], [-2.9, 3.51, 33.29], [-5.61, 0.8, 33.28], [-0.79, 1.83, 32.35], [-0.02, 4.56, 32.35], [-2.33, 5.41, 31.8], [-6.17, 2.69, 31.8], [-3.87, 1.84, 31.25], [-4.63, 4.55, 31.25], [-1.77, 3.49, 30.32], [-6.77, 0.79, 30.36], [-6.74, 3.55, 29.57], [-1.77, 0.77, 29.53], [-4.64, 1.85, 28.64], [-3.89, 4.5, 28.62], [-6.15, 5.46, 28.1], [-2.34, 2.68, 28.02], [-0.02, 1.91, 27.53], [-0.62, 4.59, 27.49], [-5.56, 3.86, 26.39], [-2.79, 0.57, 26.73], [-2.36, 3.4, 25.77], [-5.45, 1.23, 26.07]], "largest_force_eV_per_A": 0.081}, "notes_on_the_results": {"warnings": ["PoO₂ relaxed to a volume 10% under that of the measured structure from which it started.", "The comparison with measurements had no search of the whole zone, and took every spin–orbit shift from r²SCAN, so it doesn't test how the edges of PoO₂ are found here."]}, "run_times": ["structure search with the learned potential PET-MAD and D3 (100 atoms): 359 s on 16 vCPUs (AMD EPYC).", "r²SCAN+rVV10 potentials and edges of a bulk crystal in our DFT code (3 atoms): 3 s on 16 vCPUs (AMD EPYC).", "HSE06 band edges of a bulk crystal in our DFT code (3 atoms): 12 s on 16 vCPUs (AMD EPYC).", "r²SCAN+rVV10 relaxation of a slab in our DFT code, 7 runs (60 to 100 atoms): 453 to 4,010 s each on 16 vCPUs (AMD EPYC, Intel Xeon).", "r²SCAN+rVV10 single point of a slab in our DFT code, 4 runs (60 to 100 atoms): 242 to 2,320 s each on 16 vCPUs (Intel Xeon).", "r²SCAN+rVV10 relaxation of a slab in our DFT code, 3 runs (40 atoms): 58 to 92 s each on 16 vCPUs (Intel Xeon).", "r²SCAN+rVV10 single point of a slab in our DFT code, 3 runs (40 atoms): 62 to 130 s each on 16 vCPUs (Intel Xeon).", "HSE06 band edges of PoO₂, at listed points and over the zone, in our DFT code (3 atoms): 7 s on 16 vCPUs (AMD EPYC).", "HSE06 band edges of PoO₂ over the zone, without and with spin–orbit coupling, each started from r²SCAN, in our DFT code (3 atoms): 23 s on 16 vCPUs (Intel Xeon)."]}